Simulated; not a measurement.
{"formula": "NbFe4Ir", "space_group": "F-43m", "property": "magnetic moments under pressure", "method": {"name": "r²SCAN, from cells of slightly less and more volume with the shape and atoms relaxed, at 0 K", "program": "dft", "known_error": "In our tests of r²SCAN on three strongly magnetic metals, the net moment's fall with pressure was within 12% of the measured one in two of them, but three times too small in YFe₂, and in 29 crystals whose d ln m/d ln V was 1 or more, another meta-GGA found no magnetic order in half, and typically differed by a factor of two in the rest."}, "notes": ["The values leave out spin–orbit coupling.", "The remaining notes are on the crystal's structure and ground state.", "r²SCAN puts the magnetic metals Cr, Fe and Co too low in energy beside many of their compounds, so one that has been made can seem unstable, most of all where that element is among its competing phases.", "r²SCAN can give a metal moments that are too large, or that the real one lacks, and can choose the wrong order."], "values": {"log_moment_slope_with_log_volume": 1.06, "hydrostatic_bulk_modulus_GPa": 197}, "structure": {"cell": {"a": 6.784}, "sites": [["Nb", "4a", 0, 0, 0], ["Fe", "16e", 0.6248, 0.6248, 0.6248], ["Ir", "4c", 0.25, 0.25, 0.25]], "relaxed_in": "r²SCAN", "starting_structure": "a calculated one from the Alexandria database"}, "ground_state": {"method": "r²SCAN", "program": "dft", "energy_above_hull_meV_per_atom": 67, "magnetic_order": "ferrimagnetic"}, "notes_on_the_results": {"notes": ["With 2% less and more volume (steps of 0.02 in ln V), and the shape and atoms relaxed, in the same magnetic order, the pressure changes by +4.11 and −3.75 GPa, which is a bulk modulus of 197 GPa.", "The integral of the spin density's size, which is 2.11 μB per atom, changes by −2.13% when squeezed and by +2.09% when stretched, so d ln m/d ln V is 1.06. The net moment changes by −0.204 and +0.197 μB per formula unit."]}, "run_times": {"this_property": ["r²SCAN relaxation in a fixed cell, 3 runs (6 atoms, 11×11×11 k-mesh, spin-polarised): from 8 s (1 step) to 16 s (3 steps) on 16 vCPUs (AMD EPYC), summing to 35 s."]}}